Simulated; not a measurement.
{"formula": "Rb3Mg2I2Br5", "space_group": "I4/mmm", "property": "electric field gradients and quadrupole couplings", "method": {"name": "r²SCAN+rVV10", "program": "dft", "known_error": "In our tests on 74 crystals, 83 quadrupole couplings of various elements lay typically 10% from the measured ones, and within 25% four times in five, though small ones can be far off."}, "notes": ["The gradients are for atoms at rest. Vzz is the tensor's principal value of largest size. A coupling is the size of eQVzz/h, for the isotope's tabulated quadrupole moment Q (Stone, IAEA, INDC(NDS)-0833, 2021). A site's number counts its element's sites in the structure's order.", "Spin–orbit coupling is left out, which can move the gradients at and beside I. In our tests it moved some heavy elements' by next to nothing, and Bi's in Bi₂Se₃ by over half.", "The remaining notes are on the crystal's structure and ground state.", "The gap of a halide in r²SCAN+rVV10 is typically 25 to 35% too narrow, by our tests.", "With spin–orbit coupling a gap in r²SCAN+rVV10 is usually too narrow, so it needn't be nearer the real one than the gap without."], "structure": {"cell": {"a": 5.31, "c": 28.452}, "sites": [["Rb", "2a", 0, 0, 0], ["Rb", "4e", 0, 0, 0.1756], ["Mg", "4e", 0, 0, 0.4055], ["I", "4e", 0, 0, 0.304], ["Br", "2b", 0, 0, 0.5], ["Br", "8g", 0, 0.5, 0.0909]], "relaxed_in": "r²SCAN+rVV10", "starting_structure": "a calculated one from the Alexandria database"}, "values": {"sites": {"Rb1": {"Vzz_1e21_V_per_m2": 0.33, "asymmetry": 0.0, "isotope": "87Rb", "quadrupole_coupling_size_MHz": 1.07, "highest_NQR_line_MHz": 0.537}, "Rb2": {"Vzz_1e21_V_per_m2": 0.07, "asymmetry": 0.0, "isotope": "87Rb", "quadrupole_coupling_size_MHz": 0.225, "highest_NQR_line_MHz": 0.112}, "Mg": {"Vzz_1e21_V_per_m2": -0.137, "asymmetry": 0.0, "isotope": "25Mg", "quadrupole_coupling_size_MHz": 0.66, "highest_NQR_line_MHz": 0.198}, "I": {"Vzz_1e21_V_per_m2": 15.8, "asymmetry": 0.0, "isotope": "127I", "quadrupole_coupling_size_MHz": 262, "highest_NQR_line_MHz": 78.6}, "Br1": {"Vzz_1e21_V_per_m2": 18.9, "asymmetry": 0.0, "Vzz_axis": "along c (towards a neighbouring Mg)", "isotope": "79Br", "quadrupole_coupling_size_MHz": 141, "highest_NQR_line_MHz": 70.4}, "Br2": {"Vzz_1e21_V_per_m2": 18.3, "asymmetry": 0.09, "Vzz_axis": "at right angles to c (towards a neighbouring Mg)", "isotope": "79Br", "quadrupole_coupling_size_MHz": 136, "highest_NQR_line_MHz": 68.2}}}, "ground_state": {"method": "r²SCAN+rVV10", "program": "dft", "energy_above_hull_meV_per_atom": 7, "magnetic_order": "none"}, "notes_on_the_results": {"notes": ["By Löwdin's projections, Br1's p orbital along the axis of Vzz holds 1.85 electrons, and the two across it 1.96 each on average; Br2's p orbital along the axis of Vzz holds 1.85 electrons, and the two across it 1.96 each on average. These counts move charge from anions to cations, so they compare only between sites with like neighbours, and to about 0.03 electron. In our tests an imbalance of under 0.2 electron followed the gradient poorly."]}, "run_times": {"this_property": ["r²SCAN+rVV10 single point with electric field gradients (12 atoms, 100 k-points): 23 s on 4 vCPUs (Intel Xeon).", "r²SCAN+rVV10 single point (12 atoms, 100 k-points): 48 s on 4 vCPUs (Intel Xeon).", "Together these used 4.7 vCPU-minutes."]}}